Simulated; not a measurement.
{"formula": "PuCu2", "space_group": "Imma", "property": "magnetic ground state among collinear orders", "method": {"name": "r²SCAN", "program": "dft", "known_error": "On compounds of Ce, Yb and the actinides in our tests, it told rightly whether a magnet has a net moment or is an antiferromagnet in 29 of 41, and gave moments to 30 of 43 that have no magnetic order."}, "notes": ["The moments are spins alone, and a site's is that within a sphere whose radius is about 0.4 of its atom's shortest bond.", "The values with spin–orbit coupling rest on a further run, with no atom moved and the spins started along c. All the others leave it out.", "A real form can lie above another if it is made at high pressure or temperature. DFT can also misrank two forms, as r²SCAN puts rutile above anatase, and hcp Co above bcc.", "A partly filled 5f shell has several states in r²SCAN, and a calculation can end in one that is up to 0.1 eV per atom above the lowest, with another gap and another ranking of the magnetic orders. In our tests, r²SCAN's volumes for metals with moments on plutonium ran from 6% too small to 10% too large.", "The moments on plutonium are the spins alone, without the orbital moment, which opposes the spin and is usually as large or larger. The real moments on plutonium, and their order, may be quite different, and in many such metals they vanish. With five 5f electrons plutonium's real moment is about 1 μB at most, and with six it is zero, so a larger spin here doesn't mean a larger real moment.", "The fillings of the 5f orbitals in these states weren't compared, so some of the difference between them may not be a coupling of the spins.", "DFT can miss strong correlation in the 5f bands of plutonium, so the real states at the Fermi level may be quite different.", "r²SCAN can give a metal moments that are too large, or that the real one lacks, and can choose the wrong order."], "caution": "Some of these results are doubtful; see the notes after them.", "structure": {"cell": {"a": 4.393, "b": 6.699, "c": 7.244}, "sites": [["Pu", "4e", 0, 0.25, 0.0448], ["Cu", "8h", 0, 0.0543, 0.6655]], "relaxed_in": "r²SCAN", "starting_structure": "a calculated one from the Materials Project"}, "values": {"magnetic_order": "antiferromagnetic", "kind_of_order_is_decided_in_this_method": true, "net_moment_μB_per_formula_unit": 0.0, "site_moments_μB": {"Pu": [4.9, -4.9]}, "with_spin_orbit": {"sizes_of_spin_moments_μB": {"Pu": 4.66}}, "without_it_on_the_same_k_points": {"sizes_of_spin_moments_μB": {"Pu": 4.9}}, "list_of_orders": [{"order": "the ground state's order (spins opposed in all of the Pu–Pu pairs at 3.43 Å, half at 3.65 Å, half at 7.22 Å and none at 7.25 Å)", "energy_meV_per_magnetic_atom": -24}, {"order": "spins opposed in all of the Pu–Pu pairs at 3.43 Å, half at 3.65 Å, half at 7.22 Å and all at 7.25 Å", "energy_meV_per_magnetic_atom": -10.9}, {"order": "spins opposed in half of the Pu–Pu pairs at 3.43 Å, half at 3.65 Å, half at 7.22 Å and none at 7.25 Å", "energy_meV_per_magnetic_atom": -7.5}, {"order": "parallel spins", "energy_meV_per_magnetic_atom": 0}]}, "ground_state": {"method": "r²SCAN", "program": "dft", "energy_above_hull_meV_per_atom": 6}, "notes_on_the_results": {"notes": ["By their coarse meshes of k-points, the list's energies can be several meV off.", "The crystal lies 6 meV per atom above another structure of this formula, one from Alexandria in space group P6_3/mmc.", "Spins are opposed in all of the Pu–Pu pairs at 3.41 Å and in half at 3.70 Å. The spins form (120) layers 1.3 Å apart, two up and two down.", "This is the lowest state found from 11 collinear starts. The list's distances and energies, per Pu, are from rougher runs with fewer k-points, on the structure relaxed from parallel spins. With the two compared states relaxed and with the full k-points, this state lies 29 meV per Pu below parallel spins. The list leaves out further states, from +1.1 up.", "In its magnetic order, a distortion shifts atoms by up to 0.02 Å, which is averaged out in the structure that is given."]}}